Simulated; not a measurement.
{"formula": "LiCdP", "space_group": "F-43m", "property": "relaxed structure and ground state", "method": {"name": "PBEsol", "program": "VASP 6.6.1", "in_general": "The crystal is relaxed with density functional theory in VASP, a plane-wave PAW code, using PBEsol, a GGA functional, with spin. DFT starts from a learned potential's guess (PET-MAD or PET-OMat) where that lies near the starting structure, and from the starting structure too where the guess goes far. A few collinear magnetic orders are tried wherever a moment survives, and the relaxation keeps the starting symmetry unless such an order lowers it. All this is at 0 K, for perfectly ordered crystals, without zero-point energy, spin–orbit coupling, a Hubbard U or long-range dispersion forces. VASP gives the energies, forces and stresses, and our own optimiser moves the atoms and the cell, with the stress corrected for the finite cutoff."}, "values": {"volume_Å3_per_atom": 18.31, "density_g_per_cm3": 4.54, "formation_energy_eV_per_atom": -0.473, "band_gap_eV": 0.66, "least_direct_gap_eV": 0.66, "magnetic_order": "none"}, "structure": {"cell": {"a": 6.034}, "sites": [["Li", "4a", 0, 0, 0], ["Cd", "4b", 0.5, 0.5, 0.5], ["P", "4c", 0.25, 0.25, 0.25]], "relaxed_in": "PBEsol", "starting_structure": "a calculated one from the Open Quantum Materials Database", "before_relaxation": {"space_group": "F-43m", "cell": {"a": 6.094}, "sites": [["Li", "4a", 0, 0, 0], ["Cd", "4b", 0.5, 0.5, 0.5], ["P", "4c", 0.25, 0.25, 0.25]]}}, "notes_on_the_results": {"notes": ["Relaxed LiCdP: space group F-43m, 3 atoms in the primitive cell, 18.31 Å³ per atom, 4.54 g/cm³", "Neighbours: Li has 4 P at 2.61 Å and 6 Cd at 3.02 Å [LiP₄ tetrahedron]. Cd has 4 P at 2.61 Å and 6 Li at 3.02 Å [CdP₄ tetrahedron]. P has 4 Cd at 2.61 Å and 4 Li at 2.61 Å [PCd₄Li₄ cube].", "Formation energy: −0.473 eV per atom, from bcc Li (space group Im-3m), hcp Cd (space group P6_3/mmc) and black P (space group Cmce; measured enthalpies usually start from red P or else from white P, which lies higher).", "Magnetism: no moments survive from a start with parallel spins.", "Band gap (PBEsol): 0.66 eV, direct, at Γ."]}, "run_times": {"this_calculation": ["The learned potential PET-MAD, first guess at the structure, which DFT may not use (3 atoms): 7 s on 4 vCPUs (AMD EPYC).", "VASP, PBEsol single point, 3 runs (3 atoms): from 7 s (8×8×8 k-mesh) to 9 s (5×5×5 k-mesh, spin-polarised, light settings) on 16 vCPUs, summing to 24 s.", "The learned potential PET-OMat, finite-difference Hessian to precondition DFT's relaxation (3 atoms): 9 s on 4 vCPUs (Intel Xeon).", "VASP, PBEsol relaxation (3 atoms, 6×6×6 k-mesh, 3 steps): 11 s on 16 vCPUs (Intel Xeon).", "VASP, PBEsol single point with band energies (3 atoms, 7×7×7 k-mesh, bands at 91 k-points): 16 s on 16 vCPUs (Intel Xeon).", "Together these used 15 vCPU-minutes."]}}